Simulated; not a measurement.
{"material": "amorphous SiO₂/largely crystalline HfO₂ with an oxide layer of 50% Hg and 50% Yb", "family": "dipole layers between amorphous silica and largely crystalline hafnia", "design": {"dopant": "Yb", "codopant": "Hg", "share": 50}, "added_cations_1e14_per_cm2": {"Hg": 3.63, "Yb": 3.63}, "method": "Learned potentials made this structure. NEP89 quenched the two films, and PET-MAD relaxed them, and then, with every mass set to 25 u, melted the middle of the stack at 5000 K, held it at 3200 K for 4.5 ps, cooled it to 1400 K in 9 ps and then to 100 K, and relaxed it. r²SCAN in VASP at 420 eV (PAW, Γ point, dipole correction) then relaxed it for up to 12 steps, towards 0.12 eV/Å. Atoms tagged 0 stayed where the potentials put them, and those tagged 2 moved as one body. A threshold shift is the vacuum step of a blank, which is the same stack with a layer of HfO₂, less this stack's. The learned potential is poor for open 4f shells, so it melted Lu in place of Yb, and only the DFT relaxation tells the two apart. There Yb is trivalent, with its 4f electrons held in the core, so their levels are left out of the gap. Our DFT code has no PAW file of Eu, Gd or Yb with 4f in the core, so VASP calculated these cells. The undoped ones are our DFT code's.", "check_against_measurements": "This method missed its check: for six elements, differences between mean shifts were 0.32 V off, where 0.25 was allowed and predicting no change gives 0.44. That supports a large change's direction, and not its size. The other quantities are unchecked. No measured shift was compared for Hg. No measured shift was compared for Yb.", "limits": "There is no silicon channel, gate metal or fixed charge, and the layer was put at the interface by hand. The potentials have no explicit long-range electrostatics. PET-MAD's energies favour large dipoles more than r²SCAN's do, so it probably exaggerates differences between layers. The slab's free faces can set its gap. The melt's height is fixed by an assumed volume for each oxide, which the added thickness mostly repeats.", "note": "This is one small glass. Its step scatters from glass to glass by 0.6 to 1.2 V, depending on the layer, so only the mean of many is a prediction. A state's shares are of its weight inside VASP's PAW spheres, and another division would give other shares.", "zero_of_the_shifts": "The blank only adds HfO₂ to HfO₂, which should shift nothing, yet its vacuum step lies 0.26 ± 0.05 V from that of the stack with no layer, for an unknown cause. So the zero of these shifts is unsure by about that much, and those from the blank were mostly more negative than the measured ones.", "left_out_of_the_mean_because": "the gap was under 0.2 eV", "r2SCAN": {"vacuum_step_hafnia_less_silica_eV": -1.742, "slab_gap_eV": -0.011, "highest_filled_state_shares": {"O": 0.9, "Si": 0.0, "Hf": 0.07, "Hg": 0.01, "Yb": 0.02}, "lowest_empty_state_shares": {"O": 0.94, "Si": 0.0, "Hf": 0.03, "Hg": 0.01, "Yb": 0.03}, "threshold_shift_V": 0.047, "largest_force_left_eV_per_angstrom": 1.402, "dopants": {"Hg": {"effective_coordination_number": 2.16, "oxygen_bond_angstrom": 2.181, "share_of_its_oxygens_on_Si": 0.22, "share_of_its_oxygens_on_Hf": 0.78}, "Yb": {"effective_coordination_number": 5.51, "oxygen_bond_angstrom": 2.224, "share_of_its_oxygens_on_Si": 0.35, "share_of_its_oxygens_on_Hf": 0.65}}, "Si_O_Si_bridges": 44, "oxygens_on_one_Si": 8, "O_O_bonds": 0}, "structure_from_the_learned_potentials": {"cell_angstrom": [10.5, 10.5, 29.0], "elements": "O O O O O Si Si O O O O O O O Si O O Si O O O Si Si Si Si O O Si O O O Si O Si O O O O O O O Si O O O Si O Si O O Si Si O O Si O Si O O Si Si O O O Si O Si O O Si O Si O O O O Hf Hf O Hf Hf O O O O O O O O Hf O O Hf Hf O Hf O Hf Hf O O O Hf O Hf Hf O Hf O Hf O O O O Hf O Hf Hf O Hf O Hf O Hf O O O O O O O O O O O O O O O Hf Hf Hf O O O Hg Hg O Hg O Yb Yb O O Yb O O Yb Hg O O O", "tags": "000100001100000111100001011101001111100100100110101111101101001110011110211212212211111222212122211111211222112122121222111211122212112221212112111111111111111111", "positions_angstrom": [[8.595, 2.858, 5.244], [7.49, 2.323, 7.555], [4.572, 2.184, 7.839], [4.936, 4.785, 11.837], [8.938, 7.068, 8.496], [7.246, 3.088, 6.146], [4.482, 1.883, 6.25], [7.182, 4.684, 6.428], [5.118, 2.842, 15.997], [5.239, 0.065, 9.242], [0.291, 10.341, 7.909], [3.583, 8.041, 5.792], [9.866, 8.601, 6.203], [5.073, 6.066, 6.357], [10.054, 2.414, 5.847], [10.122, 4.575, 11.578], [2.101, 5.641, 11.97], [4.66, 1.617, 9.368], [2.963, 3.241, 12.272], [5.875, 2.416, 5.566], [7.478, 7.368, 6.394], [3.532, 6.531, 6.397], [8.811, 2.454, 8.477], [4.252, 9.724, 12.29], [6.568, 6.095, 6.931], [8.811, 3.723, 9.437], [3.118, 1.038, 9.634], [6.249, 2.39, 14.833], [2.935, 6.519, 7.917], [3.327, 4.658, 9.916], [10.207, 0.818, 5.509], [3.209, 9.513, 6.38], [2.776, 1.641, 14.505], [10.075, 8.756, 11.711], [3.917, 0.813, 12.297], [1.242, 1.231, 12.523], [8.961, 1.135, 9.386], [2.65, 5.409, 5.583], [6.499, 6.269, 8.552], [5.39, 2.54, 10.512], [4.184, 0.282, 6.005], [2.167, 3.931, 6.124], [1.001, 5.769, 9.602], [8.343, 9.506, 8.022], [10.048, 2.59, 7.457], [7.661, 6.84, 9.519], [7.701, 2.857, 15.422], [9.527, 10.202, 8.919], [8.051, 5.836, 10.679], [0.786, 3.398, 5.42], [3.329, 4.615, 11.545], [2.694, 1.754, 12.855], [10.116, 9.408, 10.199], [3.588, 9.141, 10.829], [0.653, 5.811, 11.196], [2.064, 4.099, 7.758], [3.681, 9.98, 9.42], [3.858, 9.119, 13.75], [1.741, 9.798, 5.785], [8.652, 4.372, 10.899], [8.673, 8.107, 7.227], [3.147, 9.31, 7.982], [10.344, 7.15, 11.495], [5.88, 9.625, 12.067], [7.072, 8.54, 11.879], [3.262, 2.797, 5.719], [2.335, 5.307, 8.829], [7.06, 8.102, 10.31], [5.763, 2.92, 13.373], [5.884, 3.431, 11.839], [8.552, 9.113, 12.187], [0.245, 10.005, 6.319], [3.798, 2.704, 23.689], [10.225, 2.712, 19.988], [2.375, 1.858, 18.442], [1.356, 2.703, 23.749], [8.845, 0.854, 19.572], [2.506, 4.453, 23.324], [9.006, 7.952, 21.735], [0.95, 9.51, 17.847], [10.417, 6.202, 22.225], [9.046, 9.708, 23.685], [4.98, 6.444, 20.084], [1.943, 4.513, 17.669], [10.077, 6.205, 20.163], [2.299, 9.828, 16.324], [10.246, 7.792, 18.174], [9.046, 2.707, 23.688], [6.604, 2.705, 23.742], [2.505, 0.953, 23.323], [6.286, 0.955, 21.924], [5.389, 9.279, 16.216], [7.752, 4.454, 23.316], [6.056, 2.724, 18.323], [1.356, 9.701, 23.748], [10.419, 2.704, 22.219], [9.008, 0.961, 21.731], [0.708, 2.872, 18.133], [3.645, 0.887, 19.593], [4.94, 9.711, 20.039], [5.022, 6.18, 16.414], [10.12, 9.664, 20.055], [2.505, 7.952, 23.325], [2.194, 7.609, 17.78], [1.02, 6.121, 18.635], [5.167, 6.205, 22.215], [6.281, 4.455, 21.925], [7.752, 7.954, 23.317], [2.241, 6.377, 20.075], [6.143, 9.595, 18.246], [3.758, 0.955, 21.737], [7.662, 2.64, 19.657], [6.605, 6.205, 23.741], [3.798, 9.707, 23.695], [8.771, 7.93, 19.615], [3.757, 7.959, 21.738], [3.467, 7.886, 19.684], [7.755, 0.955, 23.315], [1.034, 0.954, 21.933], [10.421, 9.702, 22.218], [7.317, 4.47, 17.91], [8.642, 4.49, 19.635], [2.596, 6.076, 15.262], [5.168, 2.704, 22.216], [4.769, 8.0, 18.153], [7.524, 0.853, 17.751], [10.006, 4.661, 18.194], [1.032, 4.455, 21.938], [1.358, 6.202, 23.756], [3.801, 6.205, 23.692], [7.612, 9.675, 19.71], [6.606, 9.706, 23.743], [10.29, 2.708, 16.357], [2.384, 9.71, 19.371], [9.003, 4.461, 21.733], [3.754, 4.459, 21.735], [9.046, 6.204, 23.696], [7.582, 6.222, 19.758], [1.034, 7.949, 21.936], [9.0, 1.196, 16.143], [5.167, 9.706, 22.219], [5.938, 6.121, 18.343], [9.97, 9.644, 16.249], [6.283, 7.956, 21.926], [7.5, 3.602, 11.717], [6.272, 8.416, 14.62], [0.572, 6.072, 15.203], [5.025, 2.371, 20.026], [8.972, 7.663, 16.058], [4.848, 4.339, 18.258], [3.732, 4.515, 16.434], [3.61, 7.853, 16.135], [7.406, 7.901, 17.832], [4.883, 0.819, 17.913], [0.845, 0.097, 14.233], [9.444, 0.847, 14.355], [6.835, 7.37, 13.003], [4.178, 0.594, 15.736], [8.752, 4.758, 15.98], [10.261, 0.856, 18.068], [6.155, 0.801, 14.869], [0.585, 9.093, 12.877]]}, "structure_after_r2SCAN": {"cell_angstrom": [10.5, 10.5, 29.0], "elements": "O O O O O Si Si O O O O O O O Si O O Si O O O Si Si Si Si O O Si O O O Si O Si O O O O O O O Si O O O Si O Si O O Si Si O O Si O Si O O Si Si O O O Si O Si O O Si O Si O O O O Hf Hf O Hf Hf O O O O O O O O Hf O O Hf Hf O Hf O Hf Hf O O O Hf O Hf Hf O Hf O Hf O O O O Hf O Hf Hf O Hf O Hf O Hf O O O O O O O O O O O O O O O Hf Hf Hf O O O Hg Hg O Hg O Yb Yb O O Yb O O Yb Hg O O O", "tags": "000100001100000111100001011101001111100100100110101111101101001110011110211212212211111222212122211111211222112122121222111211122212112221212112111111111111111111", "positions_angstrom": [[8.595, 2.858, 5.244], [7.49, 2.323, 7.555], [4.572, 2.184, 7.839], [4.892, 4.772, 11.874], [8.938, 7.068, 8.496], [7.246, 3.088, 6.146], [4.482, 1.883, 6.25], [7.182, 4.684, 6.428], [5.042, 2.606, 15.816], [5.191, 0.052, 9.279], [0.291, 10.341, 7.909], [3.583, 8.041, 5.792], [9.866, 8.601, 6.203], [5.073, 6.066, 6.357], [10.054, 2.414, 5.847], [10.098, 4.542, 11.569], [2.074, 5.632, 11.957], [4.617, 1.602, 9.349], [2.89, 3.22, 12.162], [5.875, 2.416, 5.566], [7.478, 7.368, 6.394], [3.532, 6.531, 6.397], [8.811, 2.454, 8.477], [4.112, 9.638, 12.227], [6.568, 6.095, 6.931], [8.768, 3.736, 9.424], [3.072, 1.045, 9.635], [6.16, 2.17, 14.652], [2.935, 6.519, 7.917], [3.348, 4.699, 9.909], [10.207, 0.818, 5.509], [3.209, 9.513, 6.38], [2.688, 1.666, 14.405], [10.016, 8.705, 11.695], [3.784, 0.736, 12.302], [1.091, 1.278, 12.477], [8.976, 1.141, 9.397], [2.65, 5.409, 5.583], [6.499, 6.269, 8.552], [5.336, 2.55, 10.474], [4.184, 0.282, 6.005], [2.167, 3.931, 6.124], [0.991, 5.76, 9.599], [8.343, 9.506, 8.022], [10.048, 2.59, 7.457], [7.658, 6.846, 9.503], [7.63, 2.649, 15.17], [9.527, 10.202, 8.919], [8.056, 5.859, 10.677], [0.786, 3.398, 5.42], [3.303, 4.62, 11.521], [2.591, 1.756, 12.756], [10.065, 9.354, 10.187], [3.456, 9.106, 10.781], [0.627, 5.782, 11.184], [2.064, 4.099, 7.758], [3.626, 9.988, 9.409], [3.648, 9.004, 13.66], [1.741, 9.798, 5.785], [8.617, 4.378, 10.886], [8.673, 8.107, 7.227], [3.147, 9.31, 7.982], [10.316, 7.1, 11.538], [5.744, 9.489, 12.068], [6.987, 8.456, 11.83], [3.262, 2.797, 5.719], [2.335, 5.307, 8.829], [7.013, 8.116, 10.242], [5.66, 2.778, 13.242], [5.837, 3.424, 11.779], [8.476, 8.987, 12.167], [0.245, 10.005, 6.319], [3.564, 2.407, 23.274], [9.986, 2.429, 19.595], [2.147, 1.607, 18.102], [1.122, 2.406, 23.335], [8.574, 0.593, 19.217], [2.272, 4.155, 22.909], [8.772, 7.655, 21.32], [0.712, 9.271, 17.596], [10.183, 5.905, 21.81], [8.812, 9.41, 23.271], [4.679, 6.095, 19.703], [1.685, 4.254, 17.275], [9.818, 5.928, 19.719], [2.041, 9.702, 16.049], [9.955, 7.57, 17.736], [8.812, 2.41, 23.273], [6.37, 2.408, 23.328], [2.27, 0.655, 22.908], [6.051, 0.658, 21.51], [5.114, 9.022, 15.977], [7.518, 4.157, 22.902], [5.768, 2.484, 18.0], [1.122, 9.404, 23.334], [10.185, 2.407, 21.805], [8.774, 0.664, 21.317], [0.493, 2.606, 17.74], [3.408, 0.635, 19.236], [4.687, 9.452, 19.665], [4.732, 5.92, 16.046], [9.914, 9.373, 19.616], [2.271, 7.654, 22.911], [1.902, 7.392, 17.401], [0.74, 5.852, 18.19], [4.933, 5.908, 21.8], [6.047, 4.158, 21.511], [7.518, 7.656, 22.903], [1.967, 6.047, 19.617], [5.881, 9.32, 17.946], [3.524, 0.658, 21.323], [7.408, 2.391, 19.275], [6.371, 5.908, 23.326], [3.564, 9.41, 23.28], [8.496, 7.634, 19.222], [3.522, 7.661, 21.324], [3.17, 7.562, 19.31], [7.521, 0.658, 22.9], [0.8, 0.656, 21.519], [10.186, 9.405, 21.804], [7.041, 4.212, 17.508], [8.391, 4.203, 19.243], [2.352, 5.81, 14.944], [4.934, 2.407, 21.802], [4.514, 7.687, 17.844], [7.31, 0.59, 17.422], [9.738, 4.349, 17.764], [0.798, 4.158, 21.523], [1.124, 5.905, 23.341], [3.567, 5.908, 23.277], [7.375, 9.395, 19.381], [6.372, 9.408, 23.328], [10.267, 2.268, 15.919], [2.152, 9.43, 19.029], [8.769, 4.163, 21.318], [3.52, 4.161, 21.321], [8.812, 5.907, 23.282], [7.321, 5.933, 19.352], [0.799, 7.652, 21.522], [8.774, 0.972, 15.858], [4.933, 9.408, 21.805], [5.665, 5.824, 17.968], [9.728, 9.478, 15.789], [6.049, 7.658, 21.512], [7.448, 3.629, 11.703], [6.04, 8.091, 14.469], [0.34, 5.759, 14.791], [4.746, 2.117, 19.654], [8.703, 7.493, 15.642], [4.57, 4.089, 17.919], [3.475, 4.221, 16.104], [3.298, 7.617, 15.756], [7.141, 7.652, 17.478], [4.663, 0.567, 17.583], [0.837, 0.084, 14.234], [9.228, 0.514, 14.03], [6.751, 7.18, 12.842], [4.048, 0.356, 15.483], [8.437, 4.685, 15.591], [9.976, 0.586, 17.719], [6.069, 0.583, 14.691], [0.529, 9.101, 12.83]]}, "run_times": ["melt and quench of 2 cells with the learned potential PET-MAD, 64 runs (162 atoms): 2,066 to 5,110 s each on 4 vCPUs (AMD EPYC, Intel Xeon).", "r²SCAN relaxation in VASP, 114 runs (162 atoms): 1,235 to 19,064 s each on 16 vCPUs (AMD EPYC, Intel Xeon).", "HSE06 single point in VASP, 3 runs (162 atoms): 1,603 to 1,974 s each on 16 vCPUs (AMD EPYC)."]}